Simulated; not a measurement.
{"formula": "TlIn5S6", "space_group": "P2_1/m", "property": "effective masses", "method": {"name": "r²SCAN+rVV10 without spin–orbit coupling or phonons, as the bare bands' conductivity masses, averaged over each edge's carriers at 300 K", "program": "The DFT code and BoltzTraP2 26.3.1", "known_error": "In our tests against HSE06 with spin–orbit coupling, r²SCAN's mean masses were 8% off for the electrons of 12 semiconductors and 13% off for the holes of nine, which were mostly too light."}, "notes": ["A carrier's mass is the harmonic mean over directions.", "The distance to the next band is the least at one k-point, among the states within 0.1 eV of the edge.", "Spin–orbit coupling on its heavy atoms can change the masses markedly.", "Coordinates of k are in the reciprocal axes of the conventional cell.", "The remaining notes are on the crystal's structure and ground state.", "The gap in r²SCAN+rVV10 is typically 20 to 30% too narrow, by our tests."], "values": {"electron_mass_mₑ": 0.58, "electron_masses_by_direction_mₑ": {"along b": 0.34, "at 16° from c": 0.53, "at 16° from the normal to the bc plane": 2.5}, "electron_density_of_states_mass_mₑ": 1.0, "effective_density_of_conduction_states_at_300_K_per_cm3": 2.6e+19, "conduction_bottom_at": "near k = (0.2, 0, 0.2)", "distance_to_the_next_conduction_band_eV": 0.22, "hole_mass_mₑ": 0.51, "hole_masses_by_direction_mₑ": {"at 18° from the normal to the ab plane": 0.35, "along b": 0.41, "at 18° from a": 1.6}, "hole_density_of_states_mass_mₑ": 0.6, "effective_density_of_valence_states_at_300_K_per_cm3": 1.2e+19, "valence_top_at": "zone-boundary point k = (0, 0, 0.5)", "distance_to_the_next_valence_band_eV": 0.34}, "structure": {"cell": {"a": 8.796, "b": 3.924, "c": 17.499, "beta": 95.25}, "sites": [["Tl", "2e", 0.1185, 0.25, 0.2168], ["In", "2e", 0.1982, 0.25, 0.007], ["In", "2e", 0.3892, 0.25, 0.888], ["In", "2e", 0.4665, 0.25, 0.3838], ["In", "2e", 0.7305, 0.25, 0.3126], ["In", "2e", 0.8438, 0.25, 0.5447], ["S", "2e", 0.1938, 0.25, 0.7671], ["S", "2e", 0.3373, 0.25, 0.5071], ["S", "2e", 0.4441, 0.25, 0.1333], ["S", "2e", 0.7028, 0.25, 0.6684], ["S", "2e", 0.9074, 0.25, 0.9244], ["S", "2e", 0.966, 0.25, 0.4119]], "relaxed_in": "r²SCAN+rVV10", "starting_structure": "a calculated one from the Materials Project"}, "ground_state": {"method": "r²SCAN+rVV10", "program": "dft", "energy_above_hull_meV_per_atom": 0, "magnetic_order": "none"}, "run_times": {"this_property": ["r²SCAN+rVV10 single point with band energies, 6 runs (24 atoms, 16 k-points): from 12 s (bands at 30 k-points) to 51 s (bands at 320 k-points) on 16 vCPUs (AMD EPYC), summing to 3.9 min.", "r²SCAN+rVV10 single point with band energies (24 atoms, 16 k-points, bands at 1 k-point): 17 s on 4 vCPUs (AMD EPYC).", "BoltzTraP2, band interpolation and Boltzmann transport (24 atoms, 5 bands, 656 irreducible k-points): 15 s on 4 vCPUs (AMD EPYC).", "Together these used 64 vCPU-minutes."]}}